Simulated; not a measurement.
{"formula": "Ga2Al2As2O9", "space_group": "Pbam", "property": "point defect", "of": {"defect": "Si on Al's site"}, "method": {"name": "HSE06 supercell at one k-point, with the atoms held where r²SCAN left them after a search in PBEsol, and corrected for its size", "program": "VASP 6.6.1, with our DFT code for the band gap and the permittivities, and pydefect 0.10.1 for the correction"}, "notes": ["Charges from +1 to −1 were calculated, in a supercell of 60 atoms whose images lie 9.6 Å apart. There, at one mean-value k-point, away from Γ, VASP relaxed eleven defect structures with PBEsol, and then, with r²SCAN, the best at each charge that the defect held. A relaxation stops, often at its first step in the second functional, once it is predicted to gain under 4 meV more in the first or 8 meV in the second, and that gain is counted. One that runs out of steps may have up to 50 meV left. The size correction (after Kumagai and Oba) uses a static permittivity of 10.0 to 11.3 by axis.", "Only the nearest neighbours are listed, so longer bonds may be left out.", "The remaining notes are on the crystal's structure and ground state.", "The gap in r²SCAN is typically 20 to 30% too narrow, by our tests."], "caution": "Some of these results are doubtful; see the notes after them.", "values": {"host_band_gap_eV": 5.0, "stable_charges": null, "transition_levels": [{"charges": "+1/-1", "above_valence_band_eV": null, "below_conduction_band_eV": null}]}, "structure": {"cell": {"a": 7.787, "b": 7.935, "c": 5.645}, "sites": [["Ga", "4g", 0.1559, 0.3376, 0], ["Al", "4e", 0, 0, 0.245], ["As", "4h", 0.1892, 0.6851, 0.5], ["O", "2c", 0, 0.5, 0], ["O", "4g", 0.1177, 0.8988, 0], ["O", "4h", 0.1354, 0.9082, 0.5], ["O", "8i", 0.1501, 0.1942, 0.2664]], "relaxed_in": "r²SCAN", "starting_structure": "a guess, made by putting other elements into another crystal's structure, and relaxing or resizing it with learned potentials"}, "ground_state": {"method": "r²SCAN", "program": "our DFT code", "energy_above_hull_meV_per_atom": 0, "magnetic_order": "none"}, "notes_on_the_results": {"notes": ["VASP then ran HSE06 on three of the defect's structures and on the perfect cell, with the atoms held. Those are the states that were stable in r²SCAN or might become so, and the hybrid hasn't tested any other charge. The valence-band top is the perfect cell's highest level, moved by r²SCAN's step from its k-point to the true top, and the gap of 5.0 eV is HSE06's by our DFT code.", "The study in r²SCAN has these doubts. At a charge of −1, but for the move of the conduction-band bottom to HSE06's, electrons are bound hardly more deeply than in the perfect crystal, if at all, and may lie on the host. So that charge isn't counted. Whether a charge more negative than +1 is stable isn't known, since that turns on an energy that this method can't give. The hybrid ran only on its structures, so a level beside a charge of −1 isn't settled here either.", "As the Fermi level rises through the gap, the defect's charge seems to go from +1 to −1. (+1/−1) isn't settled, and came out 4.14 eV above the valence-band top and 0.86 eV below the conduction-band bottom. It takes more than one electron at once (negative U), and there the charge 0 lies 0.12 eV higher.", "Counting from the valence-band top, the study from r²SCAN's energies, in the same gap, has (+1/−1) at 4.02 eV. Not all of that study's levels are settled.", "At a charge of +1, it has 6 O at 1.75 to 1.86 Å, where Al had 6 O at 1.84 to 1.94 Å. At a charge of −1, it has 6 O at 1.67 to 1.95 Å, where Al had 6 O at 1.84 to 1.94 Å, and one As atom has moved 0.7 Å away from the defect's site.", "HSE06 often makes so wide a gap too narrow, by a few tenths of an eV or, in the widest, by over 2 eV, so levels may lie further from one edge or both than is given, and one just inside the true gap may be missed."], "on_the_method": {"known_error": "Twenty donors' levels were 0.13 eV from measured ones on average, but the eight deeper than 0.1 eV were 0.3 off and the worst 1.2."}}, "run_times": {"this_property": ["Our DFT code, r²SCAN single point (30 atoms, 24 k-points): 20 s on 4 vCPUs (Intel Xeon).", "Our DFT code, HSE06 single point with band energies (30 atoms, 16 k-points, bands at 2 k-points): 2.4 min on 16 vCPUs (Intel Xeon).", "Our DFT code, r²SCAN single point with band energies (30 atoms, 54 k-points, bands at 4 k-points): 34 s on 4 vCPUs (Intel Xeon).", "Our DFT code, r²SCAN DFPT Γ-point phonons, permittivity and Born charges with their ground state (30 atoms, 24 k-points, further k-points of its own for the field's response): 80 s on 16 vCPUs (Intel Xeon).", "pydefect, finite-size charge corrections, 12 runs: 2 s each on 4 vCPUs (Intel Xeon), summing to 24 s.", "Its runs, timed or not, include those on the perfect crystal, and the semilocal search for the defect's structures."]}}